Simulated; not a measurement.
{"material": "amorphous SiO₂/largely crystalline HfO₂ with an oxide layer of 50% Dy and 50% Hg", "family": "dipole layers between amorphous silica and largely crystalline hafnia", "design": {"dopant": "Hg", "codopant": "Dy", "share": 50}, "added_cations_1e14_per_cm2": {"Dy": 3.63, "Hg": 3.63}, "method": "Learned potentials made this structure. NEP89 quenched the two films, and PET-MAD relaxed them, and then, with every mass set to 25 u, melted the middle of the stack at 5000 K, held it at 3200 K for 4.5 ps, cooled it to 1400 K in 9 ps and then to 100 K, and relaxed it. r²SCAN in our DFT code at 500 eV (PAW, Γ point, dipole correction) then relaxed it for up to 12 steps, towards 0.12 eV/Å. Atoms tagged 0 stayed where the potentials put them, and those tagged 2 moved as one body. The undoped stacks' and crystalline oxides' values were calculated beforehand in our DFT code, with the same PAW files. A threshold shift is the vacuum step of a blank, which is the same stack with a layer of HfO₂, less this stack's. The learned potential is poor for open 4f shells, so it melted Y in place of Dy, and only the DFT relaxation tells the two apart. There Dy is trivalent, with its 4f electrons held in the core, so their levels are left out of the gap.", "check_against_measurements": "This method missed its check: for six elements, differences between mean shifts were 0.32 V off, where 0.25 was allowed and predicting no change gives 0.44. That supports a large change's direction, and not its size. The other quantities are unchecked. Measured with Dy alone, in other stacks: about −0.25 V from a 1 nm cap, of which an unknown share reached the interface (Van Elshocht et al., Journal of Vacuum Science and Technology B 27, 209, 2009). No measured shift was compared for Hg.", "limits": "There is no silicon channel, gate metal or fixed charge, and the layer was put at the interface by hand. The potentials have no explicit long-range electrostatics. PET-MAD's energies favour large dipoles more than r²SCAN's do, so it probably exaggerates differences between layers. The slab's free faces can set its gap. The melt's height is fixed by an assumed volume for each oxide, which the added thickness mostly repeats.", "note": "This is one small glass. Its step scatters from glass to glass by 0.6 to 1.2 V, depending on the layer, so only the mean of many is a prediction. A state's shares are as our DFT code divides it among the atoms, and another division would give other shares.", "caution": "Some of these results are doubtful; see the notes after them.", "zero_of_the_shifts": "The blank only adds HfO₂ to HfO₂, which should shift nothing, yet its vacuum step lies 0.26 ± 0.05 V from that of the stack with no layer, for an unknown cause. So the zero of these shifts is unsure by about that much, and those from the blank were mostly more negative than the measured ones.", "r2SCAN": {"vacuum_step_hafnia_less_silica_eV": -0.68, "slab_gap_eV": 1.299, "highest_filled_state_shares": {"O": 0.95, "Si": 0.0, "Hf": 0.05, "Hg": 0.0, "Dy": 0.0}, "lowest_empty_state_shares": {"O": 0.45, "Si": 0.03, "Hf": 0.01, "Hg": 0.51, "Dy": 0.01}, "threshold_shift_V": -0.891, "largest_force_left_eV_per_angstrom": 0.93, "dopants": {"Dy": {"effective_coordination_number": 5.38, "oxygen_bond_angstrom": 2.257, "share_of_its_oxygens_on_Si": 0.47, "share_of_its_oxygens_on_Hf": 0.63}, "Hg": {"effective_coordination_number": 2.28, "oxygen_bond_angstrom": 2.075, "share_of_its_oxygens_on_Si": 0.5, "share_of_its_oxygens_on_Hf": 0.6}}, "Si_O_Si_bridges": 42, "oxygens_on_one_Si": 12, "O_O_bonds": 0}, "structure_from_the_learned_potentials": {"cell_angstrom": [10.5, 10.5, 29.0], "elements": "O Si Si O O Si Si O O Si O O O O O O Si Si O O O O O Si O O O O O Si O O Si Si Si O O O O O Si O Si O O Si O Si O O O O O O Si Si Si O Si O Si O O O O O Si Si Si O O O O O O O Hf O O Hf Hf O Hf O Hf O O Hf O O O Hf O O Hf O Hf O O Hf O O O O Hf O O O Hf Hf O O O Hf O Hf O Hf O O O Hf O Hf O Hf O O O Hf O O Hf O O Hf O Hf O O O Hf O O Hg Hg O Dy Dy O O Hg Dy O O O O Dy O Hg O O", "tags": "011101101001001000001100111100000101100011010011010001100011010011011000122121121211212112122221111211222212211222212111211221121211122122112122111111111111111111", "positions_angstrom": [[3.617, 1.126, 7.3], [0.274, 1.779, 11.541], [5.997, 4.658, 11.119], [7.669, 0.898, 9.96], [2.63, 7.328, 5.473], [8.044, 5.242, 13.092], [3.236, 1.229, 11.392], [6.095, 4.151, 5.71], [7.526, 6.713, 13.095], [1.507, 3.139, 6.096], [9.418, 0.23, 5.927], [1.886, 8.091, 9.995], [2.141, 4.634, 5.857], [0.182, 6.115, 5.919], [5.971, 3.299, 10.188], [10.441, 2.784, 5.764], [6.279, 2.517, 5.9], [1.749, 6.162, 6.249], [7.219, 9.412, 6.778], [8.988, 1.961, 7.85], [9.843, 0.917, 12.583], [1.663, 4.635, 13.712], [2.459, 2.173, 5.199], [8.832, 9.543, 6.88], [7.261, 4.168, 13.976], [4.939, 8.044, 11.143], [9.641, 5.098, 13.218], [5.096, 8.875, 13.614], [9.32, 8.074, 6.483], [2.61, 7.685, 8.569], [4.846, 8.746, 6.24], [6.202, 2.205, 7.499], [6.778, 5.261, 6.701], [10.0, 9.864, 13.213], [9.443, 6.507, 6.855], [10.286, 1.407, 10.042], [7.671, 4.585, 11.545], [1.699, 2.822, 7.691], [9.465, 6.393, 8.486], [7.808, 2.2, 5.448], [4.169, 8.832, 12.322], [6.076, 6.005, 10.198], [3.26, 8.761, 6.016], [0.934, 6.209, 11.655], [5.09, 1.649, 5.184], [9.194, 1.832, 6.225], [3.056, 1.599, 9.796], [1.44, 7.803, 11.567], [9.324, 9.931, 8.378], [0.355, 3.436, 11.676], [3.969, 6.852, 8.882], [2.619, 8.9, 7.494], [6.53, 4.688, 8.2], [0.313, 8.843, 12.152], [6.589, 4.345, 15.475], [3.077, 2.262, 8.327], [6.088, 8.315, 7.146], [6.265, 6.781, 6.656], [0.583, 4.847, 12.542], [1.706, 1.176, 11.918], [3.602, 1.123, 5.669], [4.98, 4.814, 12.29], [8.343, 5.433, 6.356], [1.749, 6.509, 7.857], [4.028, 2.256, 12.299], [2.741, 8.026, 12.525], [5.746, 3.326, 8.577], [9.026, 0.898, 9.122], [5.243, 7.317, 9.786], [5.972, 8.356, 8.779], [3.092, 10.142, 5.166], [4.138, 3.494, 8.427], [6.809, 2.703, 20.319], [0.278, 7.946, 21.81], [0.326, 9.698, 23.765], [0.26, 10.01, 14.671], [1.692, 9.696, 22.29], [2.074, 9.789, 16.491], [1.512, 1.08, 18.167], [6.941, 2.689, 22.309], [10.47, 7.98, 19.656], [5.53, 0.944, 21.82], [8.634, 2.628, 17.509], [1.773, 4.485, 18.193], [9.533, 4.44, 23.401], [3.867, 8.154, 18.841], [8.385, 9.694, 23.83], [0.287, 4.359, 19.576], [6.547, 9.628, 19.995], [8.052, 4.439, 22.022], [7.167, 2.958, 16.146], [6.941, 6.19, 22.308], [3.128, 9.694, 23.825], [8.387, 6.193, 23.83], [1.692, 2.695, 22.288], [7.026, 7.783, 18.091], [5.693, 7.74, 19.557], [4.796, 2.871, 18.892], [1.356, 2.691, 20.264], [6.944, 9.691, 22.304], [4.301, 0.313, 18.556], [2.244, 2.486, 15.733], [5.571, 2.689, 23.781], [5.526, 4.439, 21.822], [1.691, 6.196, 22.29], [2.807, 7.946, 22.006], [9.536, 6.219, 19.444], [8.056, 7.941, 22.017], [9.531, 7.942, 23.4], [5.976, 4.416, 19.573], [4.601, 5.778, 18.907], [5.527, 7.935, 21.822], [8.386, 2.689, 23.834], [9.533, 0.943, 23.399], [5.572, 6.188, 23.781], [2.664, 9.779, 18.406], [0.276, 4.445, 21.809], [5.78, 1.098, 19.582], [1.409, 7.97, 18.258], [1.513, 9.761, 20.146], [0.328, 2.695, 23.766], [0.806, 0.969, 16.204], [7.253, 1.097, 18.253], [4.274, 4.443, 23.403], [5.571, 9.692, 23.771], [2.725, 6.312, 18.381], [1.544, 6.191, 20.149], [2.81, 0.944, 22.004], [7.404, 4.465, 18.253], [4.274, 7.942, 23.403], [3.867, 10.263, 11.607], [6.759, 6.204, 20.29], [0.139, 0.996, 19.652], [2.806, 4.448, 22.006], [0.327, 6.193, 23.767], [8.039, 9.675, 18.001], [0.28, 0.949, 21.808], [4.276, 0.942, 23.401], [7.117, 5.822, 15.975], [9.405, 9.728, 19.749], [8.058, 0.942, 22.014], [8.552, 6.161, 17.508], [3.129, 2.695, 23.817], [3.129, 6.196, 23.822], [8.676, 5.407, 9.946], [3.553, 2.693, 17.32], [9.64, 0.626, 17.526], [0.824, 4.514, 16.054], [3.723, 3.787, 13.72], [9.896, 6.264, 15.944], [9.78, 4.406, 17.679], [7.166, 1.081, 12.001], [0.743, 7.992, 16.119], [9.481, 8.184, 17.629], [2.228, 6.342, 16.41], [8.528, 9.302, 13.446], [7.354, 9.76, 16.099], [6.961, 8.214, 14.489], [4.986, 4.204, 15.387], [7.084, 0.964, 14.609], [10.049, 2.562, 15.944], [9.489, 2.636, 19.428]]}, "structure_after_r2SCAN": {"cell_angstrom": [10.5, 10.5, 29.0], "elements": "O Si Si O O Si Si O O Si O O O O O O Si Si O O O O O Si O O O O O Si O O Si Si Si O O O O O Si O Si O O Si O Si O O O O O O Si Si Si O Si O Si O O O O O Si Si Si O O O O O O O Hf O O Hf Hf O Hf O Hf O O Hf O O O Hf O O Hf O Hf O O Hf O O O O Hf O O O Hf Hf O O O Hf O Hf O Hf O O O Hf O Hf O Hf O O O Hf O O Hf O O Hf O Hf O O O Hf O O Hg Hg O Dy Dy O O Hg Dy O O O O Dy O Hg O O", "tags": "011101101001001000001100111100000101100011010011010001100011010011011000122121121211212112122221111211222212211222212111211221121211122122112122111111111111111111", "positions_angstrom": [[3.617, 1.126, 7.3], [0.328, 1.897, 11.389], [6.0, 4.644, 11.086], [7.732, 1.006, 9.921], [2.63, 7.328, 5.473], [8.128, 5.288, 12.973], [3.295, 1.209, 11.383], [6.095, 4.151, 5.71], [7.773, 6.815, 12.955], [1.507, 3.139, 6.096], [9.418, 0.23, 5.927], [1.852, 8.122, 9.96], [2.141, 4.634, 5.857], [0.182, 6.115, 5.919], [5.993, 3.284, 10.173], [10.441, 2.784, 5.764], [6.279, 2.517, 5.9], [1.749, 6.162, 6.249], [7.219, 9.412, 6.778], [8.988, 1.961, 7.85], [9.871, 1.028, 12.407], [1.725, 4.575, 13.352], [2.459, 2.173, 5.199], [8.832, 9.543, 6.88], [7.2, 4.283, 13.791], [4.87, 8.062, 11.126], [9.689, 4.963, 13.186], [4.975, 8.807, 13.583], [9.32, 8.074, 6.483], [2.61, 7.685, 8.569], [4.846, 8.746, 6.24], [6.202, 2.205, 7.499], [6.778, 5.261, 6.701], [9.887, 9.972, 13.004], [9.443, 6.507, 6.855], [10.445, 1.314, 9.93], [7.684, 4.593, 11.48], [1.699, 2.822, 7.691], [9.465, 6.393, 8.486], [7.808, 2.2, 5.448], [4.007, 8.743, 12.313], [6.076, 6.025, 10.208], [3.26, 8.761, 6.016], [0.731, 6.27, 11.508], [5.09, 1.649, 5.184], [9.194, 1.832, 6.225], [3.1, 1.583, 9.798], [1.321, 7.816, 11.478], [9.324, 9.931, 8.378], [0.224, 3.544, 11.34], [3.969, 6.852, 8.882], [2.619, 8.9, 7.494], [6.53, 4.688, 8.2], [0.194, 8.9, 12.017], [6.524, 4.513, 15.262], [3.077, 2.262, 8.327], [6.088, 8.315, 7.146], [6.265, 6.781, 6.656], [0.548, 4.849, 12.315], [1.805, 1.586, 11.968], [3.602, 1.123, 5.669], [4.921, 4.772, 12.202], [8.343, 5.433, 6.356], [1.749, 6.509, 7.857], [4.34, 1.987, 12.289], [2.589, 7.911, 12.511], [5.746, 3.326, 8.577], [9.101, 0.899, 9.085], [5.232, 7.32, 9.783], [5.972, 8.356, 8.779], [3.092, 10.142, 5.166], [4.138, 3.494, 8.427], [7.052, 2.803, 19.825], [0.557, 8.055, 21.342], [0.606, 9.806, 23.297], [0.068, 10.032, 14.466], [1.972, 9.804, 21.822], [2.19, 9.919, 15.978], [1.726, 1.18, 17.709], [7.22, 2.798, 21.841], [10.746, 8.084, 19.246], [5.809, 1.052, 21.352], [8.809, 2.817, 17.27], [1.98, 4.589, 17.708], [9.812, 4.549, 22.933], [4.109, 8.252, 18.229], [8.664, 9.802, 23.362], [0.561, 4.474, 19.172], [6.8, 9.737, 19.505], [8.332, 4.548, 21.554], [7.162, 3.091, 15.9], [7.22, 6.299, 21.84], [3.407, 9.802, 23.357], [8.666, 6.302, 23.362], [1.971, 2.804, 21.82], [7.223, 7.891, 17.688], [5.853, 7.818, 19.136], [4.914, 2.975, 18.576], [1.63, 2.797, 19.773], [7.224, 9.8, 21.836], [4.517, 0.424, 18.048], [2.314, 2.578, 15.337], [5.85, 2.798, 23.313], [5.805, 4.547, 21.354], [1.97, 6.304, 21.822], [3.086, 8.055, 21.538], [9.755, 6.352, 19.061], [8.335, 8.05, 21.549], [9.81, 8.051, 22.932], [6.129, 4.521, 19.196], [4.78, 5.894, 18.514], [5.806, 8.043, 21.354], [8.665, 2.798, 23.366], [9.812, 1.051, 22.931], [5.851, 6.296, 23.313], [2.884, 9.874, 17.88], [0.555, 4.553, 21.341], [5.927, 1.22, 19.177], [1.632, 8.081, 17.783], [1.775, 9.867, 19.652], [0.608, 2.804, 23.298], [0.879, 1.067, 15.851], [7.399, 1.179, 17.791], [4.553, 4.552, 22.934], [5.85, 9.8, 23.303], [2.925, 6.427, 17.862], [1.795, 6.308, 19.656], [3.089, 1.052, 21.536], [7.554, 4.575, 17.797], [4.554, 8.051, 22.934], [3.534, 10.136, 11.616], [6.988, 6.302, 19.803], [0.406, 1.107, 19.249], [3.085, 4.556, 21.538], [0.606, 6.302, 23.299], [8.261, 9.755, 17.867], [0.56, 1.058, 21.34], [4.555, 1.051, 22.933], [7.042, 6.023, 15.665], [9.622, 9.82, 19.434], [8.337, 1.05, 21.546], [8.713, 6.306, 17.223], [3.408, 2.803, 23.349], [3.408, 6.305, 23.354], [8.674, 5.344, 9.874], [3.594, 2.789, 17.034], [9.811, 0.719, 17.238], [0.899, 4.635, 15.66], [3.706, 3.628, 13.586], [9.92, 6.392, 15.605], [9.96, 4.547, 17.346], [7.229, 0.486, 11.875], [0.854, 8.089, 15.72], [9.674, 8.326, 17.305], [2.316, 6.443, 15.915], [8.276, 9.602, 13.104], [7.452, 9.698, 15.772], [6.838, 8.057, 14.42], [4.939, 4.291, 15.216], [7.105, 1.09, 15.243], [10.084, 2.665, 15.631], [9.722, 2.752, 19.079]]}, "notes_on_the_results": {"known_limit": "Where our DFT code holds a lanthanide's 4f shell in the core, it uses pslibrary's PAW files with an added f projector. That projector was set by agreement with VASP, so a repeat in VASP isn't wholly independent. "}, "run_times": ["melt and quench of 2 cells with the learned potential PET-MAD, 64 runs (162 atoms): 2,277 to 5,205 s each on 4 vCPUs (AMD EPYC, Intel Xeon).", "r²SCAN relaxation in our DFT code, 122 runs (162 atoms): 187 to 1,549 s each on 16 vCPUs (AMD EPYC, Intel Xeon).", "HSE06 single point in our DFT code, 3 runs (162 atoms): 560 to 1,473 s each on 16 vCPUs (AMD EPYC, Intel Xeon)."]}